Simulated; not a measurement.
{"formula": "OsSi", "space_group": "P2_13", "property": "the gap in a hybrid whose share of exact exchange follows the crystal's screening", "method": {"name": "a dielectric-dependent hybrid, starting from the crystal as relaxed in r²SCAN", "program": "dft", "run_in": "DD-r²SCANH", "by_quantity": ["band gap: DD-r²SCANH; without spin–orbit coupling, which may invert its bands"], "in_general": "DD-r²SCANH is r²SCAN with a share 1/ε∞ of exact exchange at every range. Elements beyond Ni bring spin–orbit coupling, except beside some lanthanides. Zero-point motion, narrowing wide gaps by up to 1 eV, is omitted. Allowing for both, over 39 solids (Riemelmoser et al., 2026, Nat. Commun. 17, 8323) its mean error was 0.1 eV for gaps under 4.5 eV and 0.4 above. HSE06 rivals it only below 2 eV. The DFT code gives the permittivity and the levels, and our own scripts find the band edges among them.", "caveats": ["This hybrid has no fitted number, but its authors chose r²SCAN as its base by agreement with measured band gaps, and this crystal may have been among those compared."]}, "notes": ["The DFT code calculated the crystal as relaxed in r²SCAN, with no atom moved, in the dielectric-dependent hybrid DD-r²SCANH, which here is r²SCAN with 4.8% exact exchange at every range.", "That share is the inverse of the electronic permittivity, which by perturbation theory in r²SCAN is 21.0."], "caution": "Some of these results are doubtful; see the notes after them.", "values": {"band_gap_by_DD-r²SCANH_in_eV": null, "excess_of_the_least_direct_gap_over_the_band_gap_by_DD-r²SCANH_in_eV": null, "electronic_permittivity_by_r²SCAN": 21.02}, "structure": {"cell": {"a": 4.758}, "sites": [["Os", "4a", 0.1264, 0.1264, 0.1264], ["Si", "4a", 0.4145, 0.4145, 0.4145]], "relaxed_in": "r²SCAN", "starting_structure": "a measured one from the Crystallography Open Database"}, "notes_on_the_results": {"notes": ["Band gap in DD-r²SCANH, without spin–orbit coupling: 0.84 eV, indirect, from a point near k = (0.29, 0, 0) to a point near k = (0.4, 0.04, 0). At their nearest, the two edges' k-points lie 0.15 Å⁻¹ apart. The least direct gap is 0.89 eV, at a point near k = (0.35, 0, 0). Here k is in the reciprocal axes of the conventional cell.", "The gap with the coupling isn't given. With the coupling, r²SCAN's gap is 0.29 eV, but it may be one between inverted bands, which this hybrid would misjudge. In an ordinary gap the coupling makes about the same change in r²SCAN and in the hybrid, and that couldn't be shown here."], "on_the_method": {"caveats": ["The gap with the coupling isn't given. With the coupling, r²SCAN's gap is 0.29 eV, but it may be one between inverted bands, which this hybrid would misjudge."]}}, "run_times": {"this_calculation": ["r²SCAN DFPT permittivity and Born charges with their ground state (8 atoms, 432 k-points, 432-point k-mesh for the field's response in a reduced basis): 51 s on 16 vCPUs (AMD EPYC).", "r²SCAN-based global hybrid single point (8 atoms, 128 k-points): 7 s on 16 vCPUs (AMD EPYC).", "r²SCAN-based global hybrid single point with band energies (8 atoms, 128 k-points, bands at 3 k-points): 22 s on 16 vCPUs (AMD EPYC).", "Together these used 21 vCPU-minutes."]}}